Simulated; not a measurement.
{"formula": "ScHf4C3N2", "space_group": "R-3m", "property": "plasma frequency and Fermi velocity", "method": {"name": "r²SCAN", "program": "The DFT code and BoltzTraP2 26.3.1", "known_error": "In our tests on 28 metals, its plasma frequencies missed the measured ones by 13% in the median and were mostly too high, most of all in the magnets Fe and FeSn, at 1.7 and 2.6 times the measured."}, "notes": ["BoltzTraP2 interpolated the bands from 515 irreducible k-points. The sums over the Fermi surface are at 300 K, without spin–orbit coupling. The plasma frequency is Drude's, unscreened. All electrons are taken to have one mean free path λ, which isn't calculated. Correlations that make electrons heavier are left out."], "values": {"plasma_frequency_eV": 4.21, "rms_fermi_velocity_1e5_m_per_s": 7.57, "resistivity_times_mean_free_path_1e-16_ohm_m2": 22.0, "lowest_plasma_frequency_eV": 3.11, "highest_plasma_frequency_eV": 4.67, "resistivity_times_mean_free_path_along_best_axis_1e-16_ohm_m2": 18.7, "resistivity_times_mean_free_path_along_worst_axis_1e-16_ohm_m2": 34.4}, "structure": {"cell": {"a": 3.251, "c": 39.697}, "sites": [["Sc", "3a", 0, 0, 0], ["Hf", "6c", 0, 0, 0.2], ["Hf", "6c", 0, 0, 0.3999], ["C", "3b", 0, 0, 0.5], ["C", "6c", 0, 0, 0.0982], ["N", "6c", 0, 0, 0.3009]], "relaxed_in": "r²SCAN", "starting_structure": "a calculated one, made by putting other elements into a structure from the Materials Project or the Crystallography Open Database and relaxing it with the learned potential PET-OMat"}, "ground_state": {"method": "r²SCAN", "program": "dft", "energy_above_hull_meV_per_atom": 4, "magnetic_order": "none"}, "notes_on_the_results": {"notes": ["The plasma frequency is 4.67 eV in the ab plane and 3.11 along c, with a root mean square of 4.21. On their own k-mesh, these sums have 0.14 states per eV and atom at the Fermi level.", "The resistivity times λ is 18.7 × 10⁻¹⁶ Ω m² in the ab plane and 34.4 along c, with a harmonic mean of 22.0."]}, "run_times": {"this_property": ["r²SCAN single point with band energies (10 atoms, 361 k-points, bands at 72 k-points): 17 s on 4 vCPUs (AMD EPYC).", "r²SCAN single point with band energies, 4 runs (10 atoms, 361 k-points): from 9 s (bands at 165 k-points) to 17 s (bands at 515 k-points) on 16 vCPUs (AMD EPYC), summing to 56 s.", "BoltzTraP2, band interpolation and Boltzmann transport, 3 runs (10 atoms, 4 bands): from 11 s (72 irreducible k-points) to 12 s (515 irreducible k-points) on 4 vCPUs (AMD EPYC), summing to 34 s.", "Together these used 18 vCPU-minutes."]}}